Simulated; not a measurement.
{"formula": "AgP15", "space_group": "P-1", "property": "surface energy and band edges", "of": {"face": "(1 -1 1)", "termination": "3 P, with 3 P at 0.33 Å and 3 P at 0.90 Å beneath it as cut"}, "method": {"name": "r²SCAN+rVV10 on a slab, with HSE06 for the band edges that are marked so", "program": "dft", "known_error": "In our tests on ten faces, ionisation energies were on average 0.4 eV off in HSE06 and 0.8 in r²SCAN, and up to 1.1 and 1.7 too low (MgO), and seven faces' affinities 0.3 and 0.4 eV off on average, and up to 0.9 and 1.2; the surface energy is untested."}, "notes": ["Layers, chains or molecules can stay where the learned potential left them, with forces under the limit, so the outer atoms' moves are unsure.", "The cut breaks 1.6 Ag–P (2.68 Å) bonds per nm², for the two new faces together.", "The slab is bare and stoichiometric. A learned potential (PET-OMat) chose its cut and starting positions, from which r²SCAN+rVV10 relaxed it, with its middle held. A reconstruction may have been missed.", "The remaining notes are on the crystal's structure and ground state.", "The gap in r²SCAN+rVV10 is typically 20 to 30% too narrow, by our tests."], "values": {"surface_energy_J_per_m2": 0.19, "ionisation_energy_eV": 5.34, "electron_affinity_eV": 4.18, "ionisation_energy_hse06_eV": 5.55, "electron_affinity_hse06_eV": 3.91, "gap_at_face_eV": 1.16, "tensile_surface_stress_averaged_over_directions_N_per_m": 0.0, "outer_atoms_move_out_from_slab_middle_A": {"P": -0.04}}, "structure": {"cell": {"a": 6.986, "b": 8.995, "c": 11.19, "alpha": 100.17, "beta": 99.13, "gamma": 106.04}, "sites": [["Ag", "2i", 0.1678, 0.2753, 0.5006], ["P", "2i", 0.0398, 0.8372, 0.3475], ["P", "2i", 0.0568, 0.4526, 0.2275], ["P", "2i", 0.1099, 0.2362, 0.8538], ["P", "2i", 0.1206, 0.6518, 0.6434], ["P", "2i", 0.1682, 0.8271, 0.0722], ["P", "2i", 0.1813, 0.4949, 0.9027], ["P", "2i", 0.1966, 0.0772, 0.1479], ["P", "2i", 0.2447, 0.6856, 0.3464], ["P", "2i", 0.2684, 0.0797, 0.3506], ["P", "2i", 0.2797, 0.8825, 0.7758], ["P", "2i", 0.3668, 0.5487, 0.6286], ["P", "2i", 0.4112, 0.7758, 0.2101], ["P", "2i", 0.4591, 0.5674, 0.8263], ["P", "2i", 0.449, 0.9979, 0.651], ["P", "2i", 0.4857, 0.177, 0.095]], "relaxed_in": "r²SCAN+rVV10", "starting_structure": "a calculated one from the Materials Project", "slab": {"atoms": 96, "thickness_A": 15.9, "surface_cell": {"a": 9.75, "b": 13.06, "gamma": 74.8}}}, "ground_state": {"method": "r²SCAN+rVV10", "program": "dft", "energy_above_hull_meV_per_atom": 6, "magnetic_order": "none"}, "run_times": {"this_property": ["The learned potential PET-OMat, first guess at the structure, which DFT may not use (32 atoms): 14 s on 4 vCPUs (AMD EPYC).", "The learned potential PET-OMat, screening and relaxations of candidate slabs, 4 runs: from 15 s (at most 200 atoms) to 8.6 min (at most 128 atoms, 14 faces) on 16 vCPUs, summing to 14 min.", "r²SCAN+rVV10 relaxation in a fixed cell, 8 runs (cell with vacuum): from 40 s (64 atoms, 6 k-points, 7 steps) to 85 s (96 atoms, 4 k-points, 7 steps) on 16 vCPUs (AMD EPYC), summing to 7.8 min.", "r²SCAN+rVV10 relaxation in a fixed cell (64 atoms, 4 k-points, cell with vacuum, 6 steps): 4 s on one H100 GPU.", "r²SCAN+rVV10 single point, 13 runs (cell with vacuum): from 14 s (64 atoms, 2 k-points) to 38 s (96 atoms, 6 k-points) on 16 vCPUs (AMD EPYC), summing to 5.2 min.", "r²SCAN+rVV10 single point, 3 runs (32 atoms): from 33 s (3×3×3 k-mesh) to 49 s (24 k-points) on 4 vCPUs (Intel Xeon), summing to 1.9 min.", "r²SCAN+rVV10 single point with band energies, 6 runs: from 8 s (32 atoms, 18 k-points, bands at 1 k-point) to 90 s (96 atoms, 6 k-points, bands at 14 k-points, cell with vacuum) on 16 vCPUs (AMD EPYC), summing to 5.8 min.", "HSE06 single point with band energies (32 atoms, 18 k-points, bands at 4 k-points): 30 s on 32 vCPUs (AMD EPYC).", "HSE06 single point (64 atoms, 4 k-points, cell with vacuum): 24 min on 32 vCPUs (AMD EPYC).", "HSE06 single point, 3 runs (64 atoms, cell with vacuum): from 13 min (2 k-points) to 72 min (4 k-points) on 16 vCPUs (AMD EPYC), summing to 2.1 h.", "Together these used 55 vCPU-hours and 4 s of an H100.", "These runs were for 5 cuts of its faces together."]}}